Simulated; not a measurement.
{"formula": "Ba2MoN3", "space_group": "P-1", "property": "band gap under pressure", "method": {"name": "r²SCAN, from cells of slightly less and more volume with the shape and atoms relaxed, at 0 K", "program": "dft", "known_error": "In our tests of r²SCAN on nine mostly stiff crystals without moments, the gap's dE/d ln V was on average 1.0 eV from the measured one and its dE/dP 7 meV per GPa, though a soft crystal's error per GPa can be many times that."}, "caution": "Some of these results are doubtful; see the notes after them.", "values": {"gap_slope_with_pressure_meV_per_GPa": -11.6, "gap_slope_with_log_volume_eV": 0.89, "least_direct_gap_slope_with_log_volume_eV": 0.89, "hydrostatic_bulk_modulus_GPa": 76.6}, "structure": {"cell": {"a": 6.201, "b": 6.446, "c": 7.196, "alpha": 72.34, "beta": 67.64, "gamma": 63.36}, "sites": [["Ba", "2i", 0.0799, 0.1911, 0.1804], ["Ba", "2i", 0.3411, 0.5666, 0.2958], ["Mo", "2i", 0.3571, 0.059, 0.6864], ["N", "2i", 0.1148, 0.3506, 0.7446], ["N", "2i", 0.3165, 0.9107, 0.4967], ["N", "2i", 0.4142, 0.8374, 0.9082]], "relaxed_in": "r²SCAN", "starting_structure": "a guess, made by putting other elements into a known structure and scaling its cell"}, "ground_state": {"method": "r²SCAN", "program": "dft", "energy_above_hull_meV_per_atom": 0, "band_gap_eV": 0.75, "magnetic_order": "none"}, "notes_on_the_results": {"notes": ["With 2% less and more volume (steps of 0.02 in ln V), and the shape and atoms relaxed, the pressure changes by +1.60 and −1.46 GPa, which is a bulk modulus of 76.6 GPa. Each 1% of volume changes a by 0.49%, b by 0.32% and c by 0.32%, and the angles too.", "The r²SCAN gap changes by −19 meV when squeezed and by +17 meV when stretched, so dE/d ln V is 0.89 eV and dE/dP is −11.6 meV per GPa.", "The least direct gap changes by −19 meV when squeezed and by +17 meV when stretched, so its dE/d ln V is 0.89 eV and its dE/dP is −11.7 meV per GPa.", "A slope of under 1 eV in the volume is within the method's error, so even its sign is unsure.", "The remaining notes are on the crystal's structure and ground state.", "At its size, the gap in r²SCAN is typically 20 to 40% too narrow, by our tests, and can be under half the real one."]}, "run_times": {"this_property": ["r²SCAN relaxation in a fixed cell, 9 runs (12 atoms, 180 k-points): from 14 s (4 steps) to 53 s (6 steps) on 16 vCPUs, summing to 4.0 min.", "r²SCAN single point with band energies, 3 runs (12 atoms, 100 k-points, bands at 73 k-points): 8 to 11 s each on 16 vCPUs, summing to 27 s.", "Together these used 71 vCPU-minutes."]}}